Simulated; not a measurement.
{"material": "ZrAg on diamond(110)", "family": "contacts to diamond", "design": {"semiconductor": "diamond", "face": "(110)", "contact": "ZrAg", "termination": null}, "name": "ZrAg on diamond(110)", "semiconductor": "diamond", "semiconductor_face": "(110)", "contact": "ZrAg", "contact_structure": "relaxed from COD 1509569", "contact_space_group": "P4/nmm", "spin": "none, so any magnetic order is left out", "terminating_element": null, "segregated_element": null, "method": "Periodic cells of alternating semiconductor and contact, each with two interfaces and its own orientation of the contact, which takes the strain. The learned potential PET-MAD chose each cell's endings and arrangement. Our DFT code then relaxed all but the semiconductor's middle in r²SCAN (PAW, 480 eV). A barrier joins r²SCAN's Fermi level to the bulk's HSE06 band edges through the electrostatic potential in that middle, with spin–orbit coupling in the valence edge. It and the interface energy are means of the cell's two interfaces. The interface energy is against the bulk semiconductor and the strained contact, whose strain energy is the learned potential's, at the chemical potentials given, which are in the middle of any range that is left free, and against the pure element for any added atoms. That with no reservoir has each cell at the potentials that favour it least, of those that the two crystals allow. A relaxation has settled once its forces are under 0.12 eV/Å and the next step promises under 0.03 eV, or once they are under 0.35 eV/Å and two steps have gained under 0.03 eV.", "check_against_measurements": {"summary": "This method failed its comparison with measurements on such contacts. Against published hole barriers of 38 contacts on bare or terminated diamond, it was 0.62 eV off (root mean square), and 0.31 eV too high on average. The difference between two contacts or terminations was 0.66 eV off, which ties with the 0.67 eV of predicting none. Compounds and interface energies are unchecked. That comparison came before terminated faces were made to keep their order, and a rerun of most of those cases was no better. The calculated gap is 5.30 eV, against a measured 5.47 (as quoted by Baumann and Nemanich, Journal of Applied Physics 83, 2072, 1998). So these values are this method's, and aren't known to be a real contact's.", "properties": {}}, "notes": ["with one cell, the barrier is that of the arrangement found, and another search could give a different one", "every interface is clean and at 0 K; the search lets the outer 3 to 4 Å of each crystal mix, which for a reactive metal can take up most or all of the contact, as that may be only 11 Å thick", "the search is short and can miss the lowest arrangement, and the barriers have no image lowering or band bending", "the k-mesh is shifted to leave out the zone's centre, so states at a band's very edge aren't sampled; a negative barrier means that the Fermi level lies in the band, and its size is rough", "VASP supplied the band edges' small steps from the k-mesh to the true extrema, and the spin–orbit shift"], "electron_barrier_eV": 4.26, "hole_barrier_eV": 1.04, "hse06_band_gap_eV": 5.3, "interface_energy_J_per_m2": 3.11, "interface_energy_with_no_reservoir_J_per_m2": 3.11, "values_are": "means over the cells", "cells_without_a_result": 0, "barrier_standard_error_eV": 0.14, "barrier_standard_error_is": "from the 0.14 eV by which such a contact's cells usually scatter", "chemical_potentials_against_the_elements_eV": {"C": 0.0, "Zr": -0.13, "Ag": -0.13}, "cells": [{"contact_face": "(001)", "contact_strains_percent": [2.4, -3.5], "area_angstrom2": 35.9, "formula": "C98Ag12Zr12", "electron_barrier_eV": 4.26, "hole_barrier_eV": 1.04, "interface_energy_J_per_m2": 3.11, "k_mesh": [6, 4, 1], "largest_force_eV_per_angstrom": 0.284, "relaxation_settled": true, "thickest_mixed_layer_angstrom": 0.0, "contact_atoms": 24, "contact_atoms_over_3.6_angstrom_from_the_semiconductors": 16, "structure_from_the_learned_potential": {"lattice_angstrom": [[-5.035, 0.0, 0.0], [-2.518, -7.121, 0.0], [-1.261, 1.785, 29.418]], "species": ["Ag", "Ag", "Ag", "Ag", "Ag", "Ag", "Zr", "Zr", "Zr", "C", "C", "C", "C", "C", "C", "C", "C", "C", "C", "C", "C", "C", "C", "C", "C", "C", "C", "C", "C", "C", "C", "C", "C", "C", "C", "C", "C", "C", "C", "C", "C", "C", "C", "C", "C", "C", "C", "C", "C", "C", "C", "C", "C", "C", "C", "C", "C", "C", "C", "C", "C", "C", "C", "C", "C", "C", "C", "C", "C", "C", "C", "C", "C", "C", "C", "C", "C", "C", "C", "C", "C", "C", "C", "C", "C", "C", "C", "C", "C", "C", "C", "C", "C", "C", "C", "C", "C", "C", "C", "C", "C", "C", "C", "C", "C", "C", "C", "Zr", "Zr", "Zr", "Ag", "Ag", "Ag", "Ag", "Ag", "Ag", "Zr", "Zr", "Zr", "Zr", "Zr", "Zr"], "cartesian_positions_angstrom": [[-2.516, -2.985, -12.103], [-5.009, -5.276, -12.094], [-4.956, -0.518, -12.07], [-2.434, -0.613, -10.771], [-5.036, -2.909, -10.538], [-2.494, -5.247, -10.506], [-5.006, -0.582, -8.842], [-5.014, -5.381, -8.846], [-2.502, -2.737, -8.662], [-2.509, -0.382, -8.46], [-2.502, -0.941, -6.993], [-2.507, -4.441, -6.949], [-3.76, -5.28, -6.9], [-3.776, -1.788, -6.907], [-1.226, -1.786, -6.911], [-6.291, -5.284, -6.905], [-5.028, -4.492, -6.838], [-5.018, -0.944, -6.794], [-5.031, -7.103, -5.713], [-3.769, -6.241, -5.687], [-6.297, -6.243, -5.685], [-3.767, -2.687, -5.665], [-1.249, -2.684, -5.667], [-2.506, -3.552, -5.658], [-5.026, -3.541, -5.656], [-2.517, -7.119, -5.636], [-2.514, -0.886, -4.431], [-6.29, -5.348, -4.403], [-2.51, -4.456, -4.404], [-3.773, -1.774, -4.403], [-3.773, -5.342, -4.409], [-1.258, -1.777, -4.404], [-5.036, -4.457, -4.401], [-5.034, -0.886, -4.381], [-5.036, -3.561, -3.147], [-6.294, -6.231, -3.147], [-2.518, -3.561, -3.147], [-3.777, -6.231, -3.147], [-2.518, 0.0, -3.147], [-3.777, -2.67, -3.147], [0.0, 0.0, -3.147], [-1.259, -2.67, -3.147], [-3.777, -1.78, -1.888], [-5.036, -4.451, -1.888], [-1.259, -1.78, -1.888], [-2.518, -4.451, -1.888], [-3.777, -5.341, -1.888], [-2.518, -0.89, -1.888], [-6.294, -5.341, -1.888], [-5.036, -0.89, -1.888], [-2.518, 0.0, -0.629], [-3.777, -2.67, -0.629], [0.0, 0.0, -0.629], [-1.259, -2.67, -0.629], [-2.518, -3.561, -0.629], [-3.777, -6.231, -0.629], [-5.036, -3.561, -0.629], [-6.294, -6.231, -0.629], [-3.777, -5.341, 0.629], [-2.518, -0.89, 0.629], [-6.294, -5.341, 0.629], [-5.036, -0.89, 0.629], [-1.259, -1.78, 0.629], [-2.518, -4.451, 0.629], [-3.777, -1.78, 0.629], [-5.036, -4.451, 0.629], [-2.518, -3.561, 1.888], [-3.777, -6.231, 1.888], [-5.036, -3.561, 1.888], [-6.294, -6.231, 1.888], [0.0, 0.0, 1.888], [-1.259, -2.67, 1.888], [-2.518, 0.0, 1.888], [-3.777, -2.67, 1.888], [-1.259, -1.78, 3.147], [-2.518, -4.451, 3.147], [-3.777, -1.78, 3.147], [-5.036, -4.451, 3.147], [-6.294, -5.341, 3.147], [-5.036, -0.89, 3.147], [-3.777, -5.341, 3.147], [-2.518, -0.89, 3.147], [-6.303, -6.226, 4.384], [-5.04, -7.113, 4.403], [-3.771, -2.667, 4.396], [-2.526, -7.12, 4.404], [-2.514, -3.556, 4.408], [-1.247, -2.676, 4.399], [-5.023, -3.565, 4.408], [-3.78, -6.224, 4.428], [-6.281, -5.336, 5.64], [-1.249, -1.778, 5.653], [-3.77, -1.763, 5.664], [-5.033, -0.9, 5.672], [-2.505, -0.906, 5.664], [-2.498, -4.462, 5.685], [-5.026, -4.462, 5.694], [-3.762, -5.323, 5.712], [-6.282, -6.285, 6.796], [-3.772, -2.718, 6.84], [-5.034, -3.507, 6.909], [-2.508, -3.508, 6.9], [-5.042, -7.128, 6.904], [-5.01, 0.002, 6.912], [-1.254, -2.674, 6.94], [-3.769, -6.281, 6.986], [-3.779, -5.733, 8.46], [-1.244, -0.962, 8.65], [-3.761, -3.606, 8.842], [-6.26, -5.912, 8.843], [-1.246, -3.466, 10.508], [-3.785, -1.126, 10.536], [-3.671, -5.954, 10.769], [-6.2, -5.858, 12.07], [-3.76, -3.494, 12.092], [-1.266, -1.203, 12.103], [-6.268, -3.526, 13.749], [-3.761, -1.143, 13.728], [-3.72, -5.896, 13.728], [-1.241, -1.142, 15.685], [-6.24, -5.895, 15.685], [-3.748, -3.524, 15.664]]}, "structure_relaxed_in_r2scan": {"lattice_angstrom": [[-5.035, 0.0, 0.0], [-2.518, -7.121, 0.0], [-1.261, 1.795, 29.452]], "species": ["Ag", "Ag", "Ag", "Ag", "Ag", "Ag", "Zr", "Zr", "Zr", "C", "C", "C", "C", "C", "C", "C", "C", "C", "C", "C", "C", "C", "C", "C", "C", "C", "C", "C", "C", "C", "C", "C", "C", "C", "C", "C", "C", "C", "C", "C", "C", "C", "C", "C", "C", "C", "C", "C", "C", "C", "C", "C", "C", "C", "C", "C", "C", "C", "C", "C", "C", "C", "C", "C", "C", "C", "C", "C", "C", "C", "C", "C", "C", "C", "C", "C", "C", "C", "C", "C", "C", "C", "C", "C", "C", "C", "C", "C", "C", "C", "C", "C", "C", "C", "C", "C", "C", "C", "C", "C", "C", "C", "C", "C", "C", "C", "C", "Zr", "Zr", "Zr", "Ag", "Ag", "Ag", "Ag", "Ag", "Ag", "Zr", "Zr", "Zr", "Zr", "Zr", "Zr"], "cartesian_positions_angstrom": [[-2.488, -3.058, -12.119], [-4.996, -5.383, -12.083], [-4.999, -0.607, -12.106], [-2.48, -0.726, -10.76], [-5.009, -2.996, -10.558], [-2.479, -5.298, -10.536], [-4.991, -0.616, -8.874], [-5.004, -5.484, -8.88], [-2.483, -2.877, -8.595], [-2.507, -0.416, -8.45], [-2.517, -0.968, -6.985], [-2.523, -4.413, -6.878], [-3.77, -5.254, -6.88], [-3.785, -1.797, -6.889], [-1.247, -1.794, -6.885], [-6.31, -5.251, -6.88], [-5.042, -4.496, -6.831], [-5.035, -0.956, -6.818], [-5.037, -7.104, -5.706], [-3.77, -6.252, -5.71], [-6.305, -6.251, -5.711], [-3.777, -2.678, -5.65], [-1.255, -2.679, -5.648], [-2.517, -3.543, -5.629], [-5.034, -3.535, -5.664], [-2.518, -7.119, -5.664], [-2.518, -0.885, -4.427], [-6.292, -5.343, -4.412], [-2.518, -4.456, -4.402], [-3.778, -1.768, -4.398], [-3.779, -5.345, -4.414], [-1.258, -1.767, -4.398], [-5.034, -4.459, -4.406], [-5.034, -0.883, -4.395], [-5.036, -3.561, -3.147], [-6.294, -6.231, -3.147], [-2.518, -3.561, -3.147], [-3.777, -6.231, -3.147], [-2.518, 0.0, -3.147], [-3.777, -2.67, -3.147], [0.0, 0.0, -3.147], [-1.259, -2.67, -3.147], [-3.777, -1.78, -1.888], [-5.036, -4.451, -1.888], [-1.259, -1.78, -1.888], [-2.518, -4.451, -1.888], [-3.777, -5.341, -1.888], [-2.518, -0.89, -1.888], [-6.294, -5.341, -1.888], [-5.036, -0.89, -1.888], [-2.518, 0.0, -0.629], [-3.777, -2.67, -0.629], [0.0, 0.0, -0.629], [-1.259, -2.67, -0.629], [-2.518, -3.561, -0.629], [-3.777, -6.231, -0.629], [-5.036, -3.561, -0.629], [-6.294, -6.231, -0.629], [-3.777, -5.341, 0.629], [-2.518, -0.89, 0.629], [-6.294, -5.341, 0.629], [-5.036, -0.89, 0.629], [-1.259, -1.78, 0.629], [-2.518, -4.451, 0.629], [-3.777, -1.78, 0.629], [-5.036, -4.451, 0.629], [-2.518, -3.561, 1.888], [-3.777, -6.231, 1.888], [-5.036, -3.561, 1.888], [-6.294, -6.231, 1.888], [0.0, 0.0, 1.888], [-1.259, -2.67, 1.888], [-2.518, 0.0, 1.888], [-3.777, -2.67, 1.888], [-1.259, -1.78, 3.147], [-2.518, -4.451, 3.147], [-3.777, -1.78, 3.147], [-5.036, -4.451, 3.147], [-6.294, -5.341, 3.147], [-5.036, -0.89, 3.147], [-3.777, -5.341, 3.147], [-2.518, -0.89, 3.147], [-6.298, -6.226, 4.394], [-5.043, -7.115, 4.403], [-3.775, -2.682, 4.406], [-2.516, -7.117, 4.404], [-2.521, -3.57, 4.417], [-1.261, -2.682, 4.397], [-5.033, -3.565, 4.414], [-3.778, -6.236, 4.419], [-6.291, -5.34, 5.662], [-1.262, -1.775, 5.629], [-3.779, -1.759, 5.663], [-5.038, -0.908, 5.654], [-2.518, -0.906, 5.654], [-2.513, -4.48, 5.711], [-5.039, -4.474, 5.711], [-3.778, -5.337, 5.698], [-6.293, -6.296, 6.818], [-3.781, -2.718, 6.835], [-5.05, -3.474, 6.88], [-2.509, -3.477, 6.878], [-5.041, -7.136, 6.886], [-5.022, -0.014, 6.885], [-1.263, -2.636, 6.885], [-3.772, -6.307, 6.987], [-3.766, -5.752, 8.449], [-1.229, -1.09, 8.596], [-3.749, -3.696, 8.879], [-6.252, -5.945, 8.871], [-1.223, -3.507, 10.536], [-3.753, -1.204, 10.556], [-3.739, -6.057, 10.759], [-6.259, -5.935, 12.104], [-3.74, -3.59, 12.081], [-1.232, -1.266, 12.118], [-6.252, -3.599, 13.775], [-3.746, -1.228, 13.761], [-3.744, -5.97, 13.756], [-1.228, -1.227, 15.689], [-6.262, -5.97, 15.694], [-3.735, -3.599, 15.677]]}}], "run_times": ["structure search with the learned potential PET-MAD (122 atoms): 528 s on 16 vCPUs (Intel Xeon).", "r²SCAN relaxation in our DFT code (122 atoms): 154 s on 16 vCPUs (AMD EPYC).", "r²SCAN single point in our DFT code (122 atoms): 232 s on 16 vCPUs (AMD EPYC)."]}